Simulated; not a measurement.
{"formula": "Ti3Cu2Au2", "space_group": "I4/mmm", "property": "electric field gradients and quadrupole couplings", "method": {"name": "r²SCAN", "program": "dft", "known_error": "These runs use the DFT code's usual PAW data, as the ground state did."}, "notes": ["The gradients are for atoms at rest. Vzz is the tensor's principal value of largest size. A coupling is the size of eQVzz/h, for the isotope's tabulated quadrupole moment Q (Stone, IAEA, INDC(NDS)-0833, 2021). A site's number counts its element's sites in the structure's order.", "Spin–orbit coupling is left out, which can move the gradients at and beside Au. In our tests it moved some heavy elements' by next to nothing, and Bi's in Bi₂Se₃ by over half.", "The gradients are those of the magnetic state, whose order, uneven filling of the orbitals or slight distortion can give a site a gradient or an asymmetry that the structure's symmetry forbids. Where it makes a site's atoms differ, the largest is given. An NQR line leaves out the hyperfine field of that order, which would split it.", "The remaining notes are on the crystal's structure and ground state.", "r²SCAN can give a metal moments that are too large, or that the real one lacks, and can choose the wrong order."], "caution": "Some of these results are doubtful; see the notes after them.", "values": {"sites": {"Ti1": {"Vzz_1e21_V_per_m2": 1.16, "asymmetry": 0.0, "isotope": "49Ti", "quadrupole_coupling_size_MHz": 6.95, "highest_NQR_line_MHz": 1.49}, "Ti2": {"Vzz_1e21_V_per_m2": 2.29, "asymmetry": 0.0, "isotope": "49Ti", "quadrupole_coupling_size_MHz": 13.7, "highest_NQR_line_MHz": 2.94}, "Cu": {"Vzz_1e21_V_per_m2": -1.35, "asymmetry": 0.0, "isotope": "63Cu", "quadrupole_coupling_size_MHz": 7.2, "highest_NQR_line_MHz": 3.6}, "Au": {"Vzz_1e21_V_per_m2": -16.9, "asymmetry": 0.0, "Vzz_axis": "along c (towards a neighbouring Ti)", "isotope": "197Au", "quadrupole_coupling_size_MHz": 224, "highest_NQR_line_MHz": 112}}}, "structure": {"cell": {"a": 3.24, "c": 20.338}, "sites": [["Ti", "2a", 0, 0, 0], ["Ti", "4e", 0, 0, 0.2911], ["Cu", "4e", 0, 0, 0.4354], ["Au", "4e", 0, 0, 0.1358]], "relaxed_in": "r²SCAN", "starting_structure": "a calculated one, made by putting other elements into a structure from the Materials Project or the Crystallography Open Database and relaxing it with the learned potential PET-OMat"}, "ground_state": {"method": "r²SCAN", "program": "dft", "energy_above_hull_meV_per_atom": 0, "magnetic_order": "antiferromagnetic", "kind_of_order_is_decided_in_this_method": false}, "notes_on_the_results": {"notes": ["By Löwdin's projections in the DFT code, Au's d orbitals hold 9.58 electrons, and dxy + dx²−y² − (dxz + dyz)/2 − dz² is +0.06, with z along the axis of Vzz. These counts move charge from anions to cations, so they compare only between sites with like neighbours, and to about 0.03 electron. A positive imbalance makes Vzz more positive, but uneven p orbitals, which aren't counted, often outweigh it.", "The gradient at Au is less sure than the known error says. Those of linear gold(I) were 11 to 38% too small, and those of square-planar gold(III) up to 1.9 mm/s off, most of all where the measured one is near zero.", "At Ti1, Ti2 and Cu, a coarser mesh of k-points may change the gradient by up to a quarter, or by 0.04 × 10²¹ V/m² where it is small.", "The remaining notes are on the crystal's structure and ground state.", "The magnetic order is undecided, since the lowest states are too close to rank with confidence."]}, "run_times": {"this_property": ["r²SCAN single point with electric field gradients (14 atoms, 900 k-points, spin-polarised): 47 s on 16 vCPUs (Intel Xeon).", "r²SCAN single point with electric field gradients on a coarser k-mesh as a check (14 atoms, 484 k-points, spin-polarised): 92 s on 4 vCPUs (Intel Xeon).", "r²SCAN single point (14 atoms, 512 k-points, spin-polarised): 35 s on 16 vCPUs (AMD EPYC).", "Together these used 28 vCPU-minutes."]}}